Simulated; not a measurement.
{"material": "amorphous Ge₂₃Sn₁₄Si₆Te₅₇", "nominal_atomic_percent": {"Ge": 23.0, "Si": 6.0, "Sn": 14.0, "Te": 57.0}, "how_its_cells_were_made": "A learned potential (a NEP) cooled 6 melts of about 100 atoms (starting temperature 1200 K) at 0.7 K/ps, under 0.3 GPa, and another, PET-MAD, annealed them. VASP, in r²SCAN+rVV10 without spin, then relaxed each glass's atoms and volume at 0 K. The melts were cooled under a load, which was chosen to bring six trial glasses near their measured densities. So fast a quench leaves more disorder than a real glass has, and the composition may really crystallise or unmix.", "remarks": ["Some of these results are doubtful; see the notes after them."], "cell": "Number 2 of 5. One cell's values scatter about the glass's.", "atoms_in_the_cell": {"Ge": 23, "Si": 6, "Sn": 14, "Te": 57}, "structure": {"method": "A learned potential's quench, last relaxed in r²SCAN+rVV10 by our DFT code.", "cubic_cell_side_angstrom": 14.862, "positions_angstrom": {"Ge": [[14.56, 13.77, 12.95], [9.32, 8.92, 12.99], [8.95, 5.59, 7.59], [5.57, 6.52, 2.98], [12.61, 8.82, 14.17], [1.98, 7.94, 14.61], [2.12, 14.59, 3.47], [12.19, 7.59, 6.94], [13.81, 11.06, 2.62], [5.9, 3.1, 2.86], [12.56, 5.13, 7.75], [2.72, 9.72, 11.08], [3.3, 3.32, 3.1], [2.15, 13.43, 10.24], [4.78, 14.46, 3.35], [5.03, 10.3, 4.11], [7.36, 13.81, 10.06], [14.79, 12.62, 6.62], [10.86, 6.93, 10.52], [3.44, 4.84, 11.23], [0.99, 11.81, 13.85], [12.28, 3.03, 6.39], [8.74, 0.35, 13.53]], "Si": [[10.93, 3.07, 0.32], [0.58, 8.3, 7.33], [10.64, 4.3, 3.89], [11.39, 12.53, 5.27], [3.55, 0.87, 6.4], [12.47, 0.11, 13.33]], "Sn": [[9.84, 11.0, 1.37], [6.66, 7.86, 10.31], [0.02, 2.71, 14.14], [7.03, 12.11, 0.68], [6.01, 2.72, 9.82], [8.47, 7.57, 5.32], [4.84, 10.55, 8.99], [0.02, 6.72, 11.14], [14.85, 1.26, 10.05], [10.9, 14.14, 8.52], [6.14, 7.95, 14.45], [7.91, 11.69, 6.84], [1.97, 4.89, 7.3], [2.31, 9.71, 2.97]], "Te": [[5.45, 5.11, 0.82], [5.63, 13.27, 8.15], [5.8, 1.24, 5.27], [11.42, 9.87, 11.85], [10.98, 6.76, 4.02], [12.75, 4.88, 0.51], [12.41, 6.17, 12.73], [13.28, 0.87, 7.41], [10.02, 8.21, 0.56], [14.84, 6.43, 5.72], [12.12, 11.63, 7.5], [9.81, 8.24, 8.41], [6.49, 14.31, 12.51], [7.0, 8.77, 2.88], [12.08, 0.83, 0.87], [6.64, 12.53, 3.72], [9.55, 14.16, 5.84], [1.78, 2.14, 5.06], [6.39, 5.28, 8.65], [12.75, 2.19, 11.93], [2.56, 1.68, 1.19], [10.58, 4.38, 9.44], [13.64, 8.67, 9.07], [8.63, 6.53, 12.06], [3.53, 1.67, 8.81], [9.66, 3.11, 5.93], [3.24, 6.93, 4.25], [8.37, 14.72, 1.24], [5.08, 3.07, 12.41], [14.6, 4.4, 9.29], [2.87, 13.33, 5.99], [8.39, 1.26, 9.34], [13.46, 13.52, 4.21], [10.64, 10.43, 4.08], [5.56, 9.23, 6.51], [7.15, 10.27, 12.72], [4.01, 9.77, 0.47], [12.4, 11.72, 0.4], [2.61, 7.46, 8.6], [1.82, 5.39, 2.46], [8.96, 11.82, 9.65], [4.44, 7.25, 12.1], [9.14, 3.76, 1.94], [14.22, 13.11, 10.44], [12.94, 3.25, 3.84], [1.52, 5.01, 13.16], [1.67, 0.59, 12.69], [1.2, 12.41, 1.57], [0.43, 9.41, 12.69], [5.45, 0.8, 1.0], [6.82, 5.13, 4.79], [0.03, 8.32, 1.61], [10.5, 13.61, 12.49], [9.23, 2.91, 13.26], [0.35, 10.14, 5.54], [2.0, 11.13, 8.74], [3.26, 12.12, 12.45]]}}, "density": {"method": "The volume that VASP's r²SCAN+rVV10 gave after the learned potential's quench.", "known_error": "It was about 4% under the measured density in 32 chalcogenide glasses and films.", "g_per_cm3": 5.45}, "thermal_conductivity": {"method": "Calculated by the harmonic theory of Allen and Feldman, in r²SCAN+rVV10 without spin, by our plane-wave PAW DFT code. That relaxed the cell's atoms again at its volume, to 0.003 eV/Å, and found its force constants by perturbation theory, at 300 eV and Γ. They were interpolated to 4×4×4 wavevectors. The long-ranged forces of the Born charges are left out in this cell, where the filled and empty levels at that k-point, which may be a defect's, lie within 0.5 eV, and the levels there are smeared by 0.05 eV. A mode's diffusivity sums its couplings to the others by the heat flux, and we gave that sum's delta function a Gaussian's standard deviation of 0.31 meV, which is four spacings of the lower half of the modes. The modes have Bose–Einstein statistics, and the structure is frozen at every temperature. Anharmonicity, the long free paths of sound waves, any electrons' heat and a film's interfaces are left out.", "known_error": "It usually reads low, and it failed its check on changes. For about 35 chalcogenide glasses and films at room temperature, it gave a median of about 0.75 of the measured value, and 0.6 to 1.15 for eight in ten. Most bulk selenides read about 0.7, as did Ge₂Sb₂Te₅, the best-measured film, while one laboratory's films and two Te-rich glasses mostly read high. It followed the changes among bulk Ge–Ga–Se glasses, but among like tellurides it did worse than assuming none. Other temperatures are unchecked, and many such glasses soften or crystallise below 600 K.", "at_300_k_w_per_m_k": 0.148, "along_x_y_and_z_at_300_k_w_per_m_k": [0.139, 0.152, 0.151], "by_temperature_w_per_m_k": {"100 K": 0.139, "150 K": 0.144, "200 K": 0.146, "250 K": 0.147, "300 K": 0.148, "400 K": 0.148, "500 K": 0.148, "600 K": 0.148}}, "notes_on_the_results": {"remarks": ["1 of the 6 melts ended with crystallites or stacked layers, and is left out."]}, "run_times": ["r²SCAN+rVV10 relaxation, perturbation theory and Allen–Feldman sums in our DFT code (100 atoms): 2,564 s on 16 vCPUs (AMD EPYC)."]}